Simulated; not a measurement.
{"material": "Ba₀.₅Ca₀.₅Sn₀.₂₅Ti₀.₇₅O₃/La₀.₅Y₀.₅ScO₃ on SrTiO₃(001)", "family": "junctions of perovskite oxides", "design": {"substrate": "SrTiO3", "face": "001", "first": "Ba0.5Ca0.5Sn0.25Ti0.75O3", "second": "La0.5Y0.5ScO3"}, "junction": "Ba₀.₅Ca₀.₅Sn₀.₂₅Ti₀.₇₅O₃/La₀.₅Y₀.₅ScO₃ on SrTiO₃(001)", "structure": "perovskite", "substrate": "SrTiO₃", "face": "(001)", "method": {"program": "dft", "version": "0.2.0 for most permittivities and relaxations of superlattices", "settings": "PAW at 520 eV. Each layer is relaxed in r²SCAN as a strained bulk crystal. Its band edges are those of a dielectric-dependent hybrid, which is PBE0 with its share of exact exchange set once to the inverse of the layer's electronic permittivity in r²SCAN. r²SCAN adds the shifts from a finer k-mesh and from spin–orbit coupling. The potentials at the atoms of an r²SCAN superlattice line up the two layers, whose middles are held while the interfaces relax, and the barriers are the mean of its two interfaces'."}, "check_against_measurements": {"summary": "The barrier for holes was compared with five measured junctions (Schafranek et al., 2011; Treske et al., 2015; Baniecki et al., 2017; Kim et al., 2019; Hoffmann et al., 2026), which are too few for a verdict. Two of the five are photoemission values that their authors think 0.3 and 0.4 eV too small, and two more junctions were left out since laboratories disagree. Its mean error was 0.58 eV in a value, more than the measured values' mean size of 0.34 eV, and 0.43 eV in a change between two junctions, which beats predicting no change (0.73 eV) only through one of the five. Two barriers calculated as 1.1 eV were measured as 0.16 and 0.30 eV, and one calculated as −0.54 eV as 0.15 eV. HSE06, which hadn't been chosen beforehand, did better on the same five, with 0.37 eV in a value and 0.16 eV in a change. The barrier for electrons did worse than predicting no change, with a mean error of 1.2 eV on six junctions, whose values were derived from valence offsets and gaps, or from tunnelling fits that their authors call underestimates (Kim et al., 2017 and 2019; Cho et al., 2021). Alloys and the gaps are unchecked.", "properties": {"barrier for holes": {"bar": "missed, with too few cases, an error in a change of 0.43 eV, against a bar of 0.35 and 0.73 for predicting no change, and an error in a value of 0.58 eV, against a bar of 0.17", "least_change_taken_as_resolved": "0.75 eV"}}, "failed": {"barrier for electrons": "an error in a change of 0.83 eV, against a bar of 0.13 and 0.27 for predicting no change"}}, "warnings": "An alloy is one small ordered cell, the interfaces are undoped, and the atoms don't vibrate. Whether a layer could be grown, or would relax its strain, separate or take another structure, is untested. Each bulk layer keeps a centre of inversion, so a ferroelectric is calculated unpolarised. The superlattice's free planes can polarise. In five junctions with a titanate, barring their moves in the plane changed the r²SCAN line-up by up to 0.05 eV. Relaxed in the DFT code's r²SCAN, eleven alloys' lattice constants lay from 0.1% below to 0.8% above the interpolated ones, so an alloy's strains can be out by that much. Two B cations in equal amounts are in rock-salt order, whose gap may be far from a random alloy's. The layers share an AO plane at one interface and a BO₂ plane at the other, and the barriers are the mean of the two. Those planes leave no charge even where the cations' valences differ, so any electron gas is left out.", "definitions": "The barrier for electrons is the second layer's conduction edge less the first's, and that for holes is the first's valence edge less the second's. Of the four methods, the last is the result, and the only one that the check against measurements speaks of. The substrate only sets the lattice in the plane. Strain is positive under tension, against a lattice that in an alloy is interpolated linearly between calculated ones.", "barriers_from_the_first_layer_into_the_second_eV": {"r²SCAN": {"electrons": 2.428, "holes": -0.267}, "HSE06": {"electrons": 2.636, "holes": -0.266}, "dielectric-dependent hybrid": {"electrons": 2.722, "holes": -0.09}, "that hybrid with spin–orbit coupling": {"electrons": 2.726, "holes": -0.097}}, "calculated_alignment": "between straddling and staggered, as one barrier is under 0.1 eV", "layers": [{"material": "Ba₀.₅Ca₀.₅Sn₀.₂₅Ti₀.₇₅O₃", "is_an_ordered_model_of_an_alloy": true, "strains_along_the_cell_vectors_in_the_plane_percent": [-0.88, -0.88], "principal_strains_in_the_plane_percent": [-0.88, -0.88], "strain_along_the_growth_percent": 1.33, "mean_bonds_A": {"Sn–O": 2.043, "Ti–O": 1.965}, "mean_B_O_B_angles_degrees": {"in the plane": 166.9, "across the plane": 165.4}, "electronic_permittivity_r2scan": 5.22, "share_of_exact_exchange": 0.191, "orbitals_of_the_edges_r2scan": {"valence": {"O 2p": 0.991, "Ti 3d": 0.005}, "conduction": {"O 2p": 0.009, "Ti 3d": 0.989}}, "gap_eV": {"r²SCAN": 2.445, "HSE06": 3.534, "dielectric-dependent hybrid": 3.737, "that hybrid with spin–orbit coupling": 3.737}, "structure_before_relaxing_A": {"symbols": ["O", "O", "O", "O", "O", "O", "O", "O", "O", "O", "O", "O", "Sn", "Ti", "Ti", "Ti", "Ba", "Ca", "Ba", "Ca"], "cell": [[5.524, 0.0, 0.0], [0.0, 5.524, 0.0], [0.0, 0.0, 7.92287]], "positions": [[1.2429, 1.5191, -0.198082], [4.0049, 1.2429, 0.198082], [1.5191, 4.2811, -0.198082], [4.2811, 4.0049, 0.198082], [0.276186, 0.0, 1.980718], [2.485814, 2.762, 1.980718], [1.2429, 1.5191, 4.159517], [4.0049, 1.2429, 3.763353], [1.5191, 4.2811, 4.159517], [4.2811, 4.0049, 3.763353], [-0.276186, 0.0, 5.942153], [3.038186, 2.762, 5.942153], [0.0, 0.0, 0.0], [2.762, 2.762, 0.0], [0.0, 0.0, 3.961435], [2.762, 2.762, 3.961435], [2.762, 0.0, 1.980718], [0.0, 2.762, 1.980718], [2.762, 0.0, 5.942153], [0.0, 2.762, 5.942153]]}, "structure_after_relaxing_A": {"symbols": ["O", "O", "O", "O", "O", "O", "O", "O", "O", "O", "O", "O", "Sn", "Ti", "Ti", "Ti", "Ba", "Ca", "Ba", "Ca"], "cell": [[5.524, 0.0, 0.0], [0.0, 5.524, 0.0], [-0.005183, 0.006938, 7.985621]], "positions": [[1.184337, 1.639159, 7.718962], [3.94543, 1.26297, -0.020897], [1.573388, 4.267968, 8.006518], [4.334481, 3.89178, 0.266659], [0.098828, 0.258301, 2.05235], [2.559572, 2.643708, 2.016531], [1.298683, 1.464319, 4.199399], [4.139578, 1.383219, 4.022532], [1.379239, 4.147719, 3.963089], [4.220134, 4.066619, 3.786222], [5.41999, -0.251363, 5.933271], [2.959245, 2.88723, 5.96909], [-0.0, 0.0, 0.0], [2.762, 2.762, 0.0], [-0.002591, 0.003469, 3.992811], [2.759409, 2.765469, 3.992811], [2.79443, -0.024321, 2.036524], [0.06901, 2.719715, 2.088348], [2.724388, 0.03126, 5.949098], [-0.074192, 2.811223, 5.897274]]}}, {"material": "La₀.₅Y₀.₅ScO₃", "is_an_ordered_model_of_an_alloy": true, "strains_along_the_cell_vectors_in_the_plane_percent": [-2.28, -2.28], "principal_strains_in_the_plane_percent": [-2.28, -2.28], "strain_along_the_growth_percent": 2.45, "mean_bonds_A": {"Sc–O": 2.086}, "mean_B_O_B_angles_degrees": {"in the plane": 143.7, "across the plane": 145.1}, "electronic_permittivity_r2scan": 4.5, "share_of_exact_exchange": 0.222, "orbitals_of_the_edges_r2scan": {"valence": {"O 2p": 0.953, "La 5p": 0.012, "La 5d": 0.013, "Y 4d": 0.013}, "conduction": {"O 2p": 0.041, "Sc 3d": 0.682, "La 5d": 0.116, "La 4f": 0.143, "Y 4d": 0.017}}, "gap_eV": {"r²SCAN": 4.606, "HSE06": 5.904, "dielectric-dependent hybrid": 6.369, "that hybrid with spin–orbit coupling": 6.366}, "structure_before_relaxing_A": {"symbols": ["O", "O", "O", "O", "O", "O", "O", "O", "O", "O", "O", "O", "Sc", "Sc", "Sc", "Sc", "La", "Y", "La", "Y"], "cell": [[5.524, 0.0, 0.0], [0.0, 5.524, 0.0], [0.0, 0.0, 8.106505]], "positions": [[1.2429, 1.5191, -0.202651], [4.0049, 1.2429, 0.202651], [1.5191, 4.2811, -0.202651], [4.2811, 4.0049, 0.202651], [0.276216, 0.0, 2.026626], [2.485784, 2.762, 2.026626], [1.2429, 1.5191, 4.255904], [4.0049, 1.2429, 3.850601], [1.5191, 4.2811, 4.255904], [4.2811, 4.0049, 3.850601], [-0.276216, 0.0, 6.079879], [3.038216, 2.762, 6.079879], [0.0, 0.0, 0.0], [2.762, 2.762, 0.0], [0.0, 0.0, 4.053253], [2.762, 2.762, 4.053253], [2.762, 0.0, 2.026626], [0.0, 2.762, 2.026626], [2.762, 0.0, 6.079879], [0.0, 2.762, 6.079879]]}, "structure_after_relaxing_A": {"symbols": ["O", "O", "O", "O", "O", "O", "O", "O", "O", "O", "O", "O", "Sc", "Sc", "Sc", "Sc", "La", "Y", "La", "Y"], "cell": [[5.524, 0.0, 0.0], [0.0, 5.524, 0.0], [0.0, 0.0, 8.191244]], "positions": [[1.080465, 1.686307, 7.646331], [3.872689, 1.1142, 0.448988], [1.651311, 4.4098, 7.742255], [4.443535, 3.837693, 0.544913], [0.519172, 0.286099, 2.047811], [2.080439, 2.890393, 2.047811], [1.080465, 1.686307, 4.640535], [3.872689, 1.1142, 3.646633], [1.651311, 4.4098, 4.54461], [4.443535, 3.837693, 3.550709], [5.004828, -0.286099, 6.143433], [3.443561, 2.633607, 6.143433], [0.0, -0.0, -0.0], [2.762, 2.762, -0.0], [0.0, -0.0, 4.095622], [2.762, 2.762, 4.095622], [2.821153, -0.246519, 2.047811], [-0.108766, 2.486985, 2.047811], [2.702847, 0.246519, 6.143433], [0.108766, 3.037015, 6.143433]]}}], "superlattice": {"thicknesses_A": {"Ba₀.₅Ca₀.₅Sn₀.₂₅Ti₀.₇₅O₃": 22.0, "La₀.₅Y₀.₅ScO₃": 26.6}, "atoms_held": [1, 3, 6, 8, 11, 14, 17, 20, 23, 26, 29, 31, 34, 36, 39, 42, 45, 48, 51, 53, 56, 59, 63, 66, 70, 73, 76, 79, 82, 85, 89, 92, 95, 98, 102, 105, 108, 111, 115, 118], "structure_before_relaxing_A": {"symbols": ["O", "O", "O", "O", "O", "O", "O", "O", "O", "O", "O", "O", "O", "O", "O", "O", "O", "O", "O", "O", "O", "O", "O", "O", "O", "O", "O", "O", "O", "O", "O", "O", "O", "Sn", "Sn", "Sn", "Ti", "Ti", "Ti", "Ti", "Ti", "Ti", "Ti", "Ti", "Ba", "Ba", "Ba", "Ca", "Ca", "Ca", "Ba", "Ba", "Ca", "Ca", "Ca", "O", "O", "O", "O", "O", "O", "O", "O", "O", "O", "O", "O", "O", "O", "O", "O", "O", "O", "O", "O", "O", "O", "O", "O", "O", "O", "O", "O", "O", "O", "O", "O", "O", "O", "O", "O", "O", "O", "O", "Sc", "Sc", "Sc", "Sc", "Sc", "Sc", "Sc", "Sc", "Sc", "Sc", "Sc", "Sc", "Sc", "La", "La", "La", "Y", "Y", "Y", "La", "La", "La", "La", "Y", "Y", "Y"], "cell": [[5.524, 0.0, 0.0], [0.0, 5.524, 0.0], [-0.014253, 0.01908, 48.582001]], "positions": [[1.175266, 1.6513, 48.315342], [1.184337, 1.639159, 7.718962], [1.179154, 1.646097, 15.704583], [3.940247, 1.269908, 7.964724], [3.935064, 1.276846, 15.950345], [1.578571, 4.26103, 0.020897], [1.573388, 4.267968, 8.006518], [1.568205, 4.274906, 15.992139], [4.329298, 3.898718, 8.25228], [4.324115, 3.905656, 16.237901], [0.098828, 0.258301, 2.05235], [0.093645, 0.265239, 10.037971], [0.088462, 0.272177, 18.023592], [2.559572, 2.643708, 2.016531], [2.554389, 2.650646, 10.002152], [2.549206, 2.657584, 17.987773], [1.298683, 1.464319, 4.199399], [1.2935, 1.471257, 12.18502], [1.288317, 1.478195, 20.170641], [4.139578, 1.383219, 4.022532], [4.134395, 1.390157, 12.008153], [4.129212, 1.397095, 19.993774], [1.379239, 4.147719, 3.963089], [1.374056, 4.154657, 11.94871], [1.368873, 4.161595, 19.934331], [4.220134, 4.066619, 3.786222], [4.214951, 4.073557, 11.771843], [4.209768, 4.080495, 19.757464], [5.41999, 5.272637, 5.933271], [5.414807, 5.279575, 13.918892], [2.959245, 2.88723, 5.96909], [2.954062, 2.894168, 13.954711], [2.948879, 2.901106, 21.940332], [-0.0, -0.0, -0.0], [5.518817, 0.006938, 7.985621], [5.513634, 0.013876, 15.971242], [2.756817, 2.768938, 7.985621], [2.751634, 2.775876, 15.971242], [5.521409, 0.003469, 3.992811], [5.516226, 0.010407, 11.978432], [5.511043, 0.017345, 19.964053], [2.759409, 2.765469, 3.992811], [2.754226, 2.772407, 11.978432], [2.749043, 2.779345, 19.964053], [2.79443, 5.499679, 2.036524], [2.789247, 5.506617, 10.022145], [2.784064, 5.513555, 18.007766], [0.06901, 2.719715, 2.088348], [0.063827, 2.726653, 10.073969], [0.058644, 2.733591, 18.05959], [2.724388, 0.03126, 5.949098], [2.719205, 0.038198, 13.934719], [5.449808, 2.811223, 5.897274], [5.444625, 2.818161, 13.882895], [5.439442, 2.825099, 21.868516], [1.066212, 1.705386, 23.463356], [1.066212, 1.705386, 31.6546], [1.066212, 1.705386, 39.845844], [3.858436, 1.13328, 24.457257], [3.858436, 1.13328, 32.648501], [3.858436, 1.13328, 40.839745], [3.872689, 1.1142, 0.448988], [1.637058, 4.42888, 23.55928], [1.637058, 4.428879, 31.750524], [1.637058, 4.42888, 39.941768], [4.429282, 3.856772, 24.553182], [4.429282, 3.856772, 32.744426], [4.429282, 3.856772, 40.93567], [4.443535, 3.837693, 0.544913], [0.504919, 0.305179, 26.05608], [0.504919, 0.305179, 34.247324], [0.504919, 0.305179, 42.438568], [2.066186, 2.909472, 26.05608], [2.066186, 2.909472, 34.247324], [2.066186, 2.909472, 42.438568], [1.066212, 1.705386, 28.648804], [1.066212, 1.705386, 36.840048], [1.066212, 1.705386, 45.031292], [3.858436, 1.13328, 27.654902], [3.858436, 1.13328, 35.846146], [3.858436, 1.13328, 44.03739], [1.637058, 4.42888, 28.552879], [1.637058, 4.42888, 36.744123], [1.637058, 4.42888, 44.935367], [4.429282, 3.856772, 27.558978], [4.429282, 3.856772, 35.750222], [4.429282, 3.856772, 43.941466], [4.990575, 5.25698, 21.960458], [4.990575, 5.256981, 30.151702], [4.990575, 5.256981, 38.342946], [4.990575, 5.25698, 46.53419], [3.429308, 2.652686, 30.151702], [3.429308, 2.652686, 38.342946], [3.429308, 2.652686, 46.53419], [5.509747, 0.01908, 24.008269], [5.509747, 0.01908, 32.199513], [5.509747, 0.01908, 40.390757], [2.747747, 2.78108, 24.008269], [2.747747, 2.78108, 32.199513], [2.747747, 2.781079, 40.390757], [2.762, 2.762, 0.0], [5.509747, 0.01908, 28.103891], [5.509747, 0.01908, 36.295135], [5.509747, 0.01908, 44.486379], [2.747747, 2.781079, 28.103891], [2.747747, 2.78108, 36.295135], [2.747747, 2.781079, 44.486379], [2.8069, 5.296561, 26.05608], [2.8069, 5.296561, 34.247324], [2.8069, 5.296561, 42.438568], [5.400981, 2.506064, 26.05608], [5.400981, 2.506064, 34.247324], [5.400981, 2.506064, 42.438568], [2.688594, 0.265599, 21.960458], [2.688594, 0.265599, 30.151702], [2.688594, 0.265599, 38.342946], [2.688594, 0.265599, 46.53419], [0.094513, 3.056094, 30.151702], [0.094513, 3.056094, 38.342946], [0.094513, 3.056094, 46.53419]]}, "structure_after_relaxing_A": {"symbols": ["O", "O", "O", "O", "O", "O", "O", "O", "O", "O", "O", "O", "O", "O", "O", "O", "O", "O", "O", "O", "O", "O", "O", "O", "O", "O", "O", "O", "O", "O", "O", "O", "O", "Sn", "Sn", "Sn", "Ti", "Ti", "Ti", "Ti", "Ti", "Ti", "Ti", "Ti", "Ba", "Ba", "Ba", "Ca", "Ca", "Ca", "Ba", "Ba", "Ca", "Ca", "Ca", "O", "O", "O", "O", "O", "O", "O", "O", "O", "O", "O", "O", "O", "O", "O", "O", "O", "O", "O", "O", "O", "O", "O", "O", "O", "O", "O", "O", "O", "O", "O", "O", "O", "O", "O", "O", "O", "O", "O", "Sc", "Sc", "Sc", "Sc", "Sc", "Sc", "Sc", "Sc", "Sc", "Sc", "Sc", "Sc", "Sc", "La", "La", "La", "Y", "Y", "Y", "La", "La", "La", "La", "Y", "Y", "Y"], "cell": [[5.524, 0.0, 0.0], [0.0, 5.524, 0.0], [-0.014253, 0.01908, 48.582001]], "positions": [[1.134539, 1.613577, 48.052747], [1.184337, 1.639159, 7.718962], [1.169189, 1.642965, 15.702011], [3.940247, 1.269908, 7.964724], [3.942646, 1.285283, 15.990153], [1.64823, 4.357242, -0.437542], [1.573388, 4.267968, 8.006518], [1.552569, 4.259463, 15.972983], [4.329298, 3.898718, 8.25228], [4.30757, 3.91016, 16.225304], [0.167947, 0.266369, 2.047974], [0.093645, 0.265239, 10.037971], [0.139793, 0.241668, 18.035949], [2.454067, 2.669856, 2.084693], [2.554389, 2.650646, 10.002152], [2.481488, 2.672599, 17.992913], [1.244294, 1.497656, 4.259767], [1.2935, 1.471257, 12.18502], [1.268844, 1.46801, 20.294626], [4.09352, 1.380727, 3.973366], [4.134395, 1.390157, 12.008153], [4.028553, 1.213895, 19.96087], [1.355547, 4.173701, 4.010945], [1.374056, 4.154657, 11.94871], [1.573719, 4.260604, 20.200333], [4.200523, 4.078243, 3.801071], [4.214951, 4.073557, 11.771843], [4.381727, 3.900666, 19.64056], [5.393456, 5.286399, 5.943794], [5.414807, 5.279575, 13.918892], [2.96903, 2.882349, 5.994963], [2.954062, 2.894168, 13.954711], [3.195209, 2.812257, 21.882832], [0.010416, -0.022001, -0.02691], [5.518817, 0.006938, 7.985621], [5.512389, 0.006796, 15.979178], [2.756817, 2.768938, 7.985621], [2.740427, 2.774276, 15.985634], [5.530887, -0.042581, 4.002781], [5.516226, 0.010407, 11.978432], [5.515751, 0.075209, 20.033163], [2.744463, 2.720127, 3.99604], [2.754226, 2.772407, 11.978432], [2.865759, 2.851924, 20.004656], [2.795821, 5.447425, 2.026486], [2.789247, 5.506617, 10.022145], [2.790615, 5.49624, 18.019273], [0.045455, 2.675755, 2.285799], [0.063827, 2.726653, 10.073969], [0.073706, 2.698865, 17.909108], [2.71985, 0.024568, 5.953835], [2.719205, 0.038198, 13.934719], [5.436185, 2.806079, 5.973128], [5.444625, 2.818161, 13.882895], [5.574156, 2.926313, 21.840762], [1.105594, 1.663128, 23.434626], [1.066212, 1.705386, 31.6546], [1.069278, 1.706378, 39.837161], [3.858331, 1.108964, 24.310259], [3.858436, 1.13328, 32.648501], [3.867375, 1.138311, 40.830616], [3.843038, 1.003531, -0.004881], [1.752466, 4.518696, 23.705873], [1.637058, 4.428879, 31.750524], [1.640334, 4.43016, 39.93912], [4.436418, 3.845334, 24.541993], [4.429282, 3.856772, 32.744426], [4.434673, 3.858952, 40.914344], [4.608785, 3.734761, 0.373027], [0.491267, 0.311646, 26.041351], [0.504919, 0.305179, 34.247324], [0.506105, 0.313024, 42.417011], [2.07436, 2.887074, 26.047782], [2.066186, 2.909472, 34.247324], [2.074661, 2.891519, 42.410252], [1.073518, 1.705507, 28.64956], [1.066212, 1.705386, 36.840048], [1.056859, 1.717183, 45.034765], [3.870756, 1.149572, 27.62188], [3.858436, 1.13328, 35.846146], [3.853936, 1.113022, 44.060217], [1.636645, 4.430327, 28.540775], [1.637058, 4.42888, 36.744123], [1.694553, 4.471803, 44.80221], [4.427543, 3.868073, 27.542594], [4.429282, 3.856772, 35.750222], [4.440926, 3.851147, 43.904616], [5.158874, 5.278869, 21.883118], [4.990146, 5.259386, 30.145542], [4.990575, 5.256981, 38.342946], [5.090872, 5.219082, 46.495919], [3.432733, 2.650954, 30.146153], [3.429308, 2.652686, 38.342946], [3.385675, 2.731494, 46.478241], [5.551009, -0.008562, 24.010419], [5.509747, 0.01908, 32.199513], [5.511782, 0.021685, 40.376016], [2.704438, 2.772121, 24.009612], [2.747747, 2.78108, 32.199513], [2.752676, 2.780065, 40.378034], [2.866204, 2.756944, -0.014572], [5.51048, 0.025606, 28.093327], [5.509747, 0.01908, 36.295135], [5.535041, 0.003572, 44.436275], [2.753121, 2.784536, 28.094977], [2.747747, 2.78108, 36.295135], [2.742538, 2.781866, 44.450934], [2.820692, 5.301576, 26.00923], [2.8069, 5.296561, 34.247324], [2.812845, 5.291314, 42.426607], [5.402179, 2.51645, 26.043431], [5.400981, 2.506064, 34.247324], [5.409307, 2.509972, 42.407237], [2.714221, 0.211787, 22.009948], [2.685258, 0.265045, 30.144671], [2.688594, 0.265599, 38.342946], [2.718674, 0.251709, 46.456988], [0.097481, 3.057395, 30.14763], [0.094513, 3.056094, 38.342946], [0.06524, 2.995154, 46.580593]]}}, "run_times": ["r²SCAN relaxation of a strained layer in the DFT code, 4 runs (20 atoms): 33 to 193 s each on 16 vCPUs (AMD EPYC, Intel Xeon).", "r²SCAN bands and permittivity of a strained layer in the DFT code, 2 runs (20 atoms): 132 to 143 s each on 16 vCPUs (Intel Xeon).", "r²SCAN, HSE06, dielectric-dependent hybrid and spin–orbit levels of a strained layer in the DFT code, 2 runs (20 atoms): 190 to 201 s each on 16 vCPUs (AMD EPYC, Intel Xeon).", "r²SCAN relaxation of the superlattice (120 atoms): 835 s on 16 vCPUs (Intel Xeon)."]}